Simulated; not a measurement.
{"formula": "BiOI", "space_group": "P4/nmm", "property": "relaxed structure and ground state", "method": {"name": "B3LYP", "program": "dft", "in_general": "The crystal is relaxed with density functional theory in a plane-wave PAW code, using B3LYP, a hybrid functional that was fitted to molecules, with a fifth of exact exchange, with spin. DFT starts from a learned potential's guess (PET-MAD or PET-OMat) where that lies near the starting structure, and from the starting structure too where the guess goes far. A few collinear magnetic orders are tried wherever a moment survives, and the relaxation keeps the starting symmetry unless such an order lowers it. All this is at 0 K, for perfectly ordered crystals, without zero-point energy, spin–orbit coupling, a Hubbard U or long-range dispersion forces. Here r²SCAN relaxes each crystal first and searches its magnetic orders. B3LYP then relaxes it again on a coarser k-mesh, and its energy is corrected to the usual mesh by the change that r²SCAN shows between the two. In HSE06, where we tested it, that leaves an error of about 2 meV per atom in an insulator, and up to 20 in a metal. Where both functionals give a crystal no moments and a gap of over 0.15 eV, and r²SCAN shows that the coarser mesh displaces its structure, that is corrected in the same way.", "caveats": ["Spin–orbit coupling, which is left out, may narrow this gap. In our tests on 266 insulators with bismuth, pooled over methods from PBE and r²SCAN to hybrids and G₀W₀, it took 0.45 eV off the gap in the median, and up to 1.7."]}, "caution": "Some of these results are doubtful; see the notes after them.", "values": {"volume_Å3_per_atom": 38.96, "density_g_per_cm3": 5.0, "formation_energy_eV_per_atom": -0.922, "band_gap_eV": 2.51, "least_direct_gap_eV": 2.92, "magnetic_order": "none"}, "structure": {"origin_choice": 2, "cell": {"a": 4.047, "c": 14.276}, "sites": [["Bi", "2c", 0.25, 0.25, 0.0856], ["O", "2a", 0.75, 0.25, 0], ["I", "2c", 0.25, 0.25, 0.7799]], "relaxed_in": "B3LYP", "starting_structure": "a measured one from the Crystallography Open Database", "before_relaxation": {"space_group": "P4/nmm", "origin_choice": 2, "cell": {"a": 3.994, "c": 9.155}, "sites": [["Bi", "2c", 0.25, 0.25, 0.1336], ["O", "2a", 0.75, 0.25, 0], ["I", "2c", 0.25, 0.25, 0.6659]]}}, "measured": ["The calculation began from the structure of COD 4341500 (Kandanapitiye et al., Inorganic Chemistry, 2014, doi:10.1021/ic5011709)."], "notes_on_the_results": {"notes": ["Relaxed BiOI: space group P4/nmm, 6 atoms in the primitive cell, 38.96 Å³ per atom, 5.00 g/cm³", "Neighbours: Bi has 4 O at 2.36 Å and 4 I at 3.45 Å [BiO₄I₄ square antiprism]. O has 4 Bi at 2.36 Å. I has 4 Bi at 3.45 Å. The shortest Bi–Bi distance is 3.76 Å.", "The strongest bonds, judged by their lengths, form layers.", "Formation energy: −0.922 eV per atom, from rhombohedral Bi (space group R-3m), O₂ molecules and solid I₂ (space group Cmce).", "Magnetism: no moments.", "r²SCAN had relaxed the crystal to 25.70 Å³ per atom.", "Band gap (B3LYP): 2.51 eV, indirect, from a point near k = (0.48, 0, 0.5) to Γ. The least direct gap is 2.92 eV, at Γ. Spin–orbit coupling, which is left out, may narrow this gap. In our tests on 266 insulators with bismuth, pooled over methods from PBE and r²SCAN to hybrids and G₀W₀, it took 0.45 eV off the gap in the median, and up to 1.7. On this structure r²SCAN's gap is 1.75 eV, and its least direct gap is 2.13 eV. Here k is in the reciprocal axes of the conventional cell."], "on_the_method": {"caveats": ["Its layers, chains or molecules are all but unbound in this functional, so its volume probably depends on where the relaxation stopped."]}}, "run_times": {"this_calculation": ["r²SCAN single point, 3 runs (6 atoms): from 7 s (64 k-points, spin-polarised) to 10 s (243 k-points) on 4 vCPUs (AMD EPYC), summing to 24 s.", "r²SCAN relaxation, 2 runs (6 atoms): 7 s (64 k-points, 5 steps) and 11 s (256 k-points, 3 steps) on 4 vCPUs (AMD EPYC).", "B3LYP relaxation, 2 runs (6 atoms, 36 k-points): 26 s (2 steps) and 76 s (18 steps) on 16 vCPUs.", "r²SCAN single point with band energies, 3 runs (6 atoms, 36 k-points): from 6 s (bands at 7 k-points) to 10 s (bands at 43 k-points) on 4 vCPUs (AMD EPYC), summing to 24 s.", "B3LYP single point with band energies (6 atoms, 36 k-points, bands at 2 k-points): 10 s on 16 vCPUs (AMD EPYC).", "Together these used 34 vCPU-minutes."]}}